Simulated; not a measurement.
{"formula": "FePdSbO6", "space_group": "P-31c", "property": "orbital make-up of the electronic states", "method": {"name": "r²SCAN+U (U = 2.5 eV on Fe), with Löwdin's projections of the states", "program": "our DFT code", "known_error": "In our tests on eleven compounds of Cr to Ni, VASP's U, which acts on other orbitals than our DFT code's, gave the d states 1 to 9 points more of the valence edge, in one made the lowest empty state another band's, and moved the d states' centre up by up to 0.4 eV and the anion's p down by up to 0.6 in the five where those were compared, while another choice of orbitals often changes a share by 10 to 60% of itself."}, "notes": ["Our DFT code projects the states on free atoms' orbitals, made orthogonal by Löwdin's method, and our own script averages over energy, so counts and shares are approximate.", "A shell's centre is the mean energy of the middle 80% of its filled states, over all its element's atoms, and its marks are the means around their 10% and 90% points. Its count includes its share of the bonds, so a formally empty shell has one too.", "What a shell has below the lowest energy that is counted, as in the 2s bands of N, O and F, is left out, so its count can be short.", "Energies are from the valence-band top, and states are counted down to −12 eV, or −17 for Sb 5s. A shell may have gaps between its marks, so its centre is a mean and needn't be a level. Weight in a distant band can pull a mark far out, and the centre too.", "The U lowers the filled states of the shell that it acts on and raises the empty ones, so these figures depend on its size.", "The shares of the highest filled and the lowest empty state are means over any states that are degenerate with them. Those within 0.3 eV can differ, since a flatter band nearby can outweigh that state.", "The rest of the states lies in shells that aren't named, such as most elements' outer s, or in no orbital, as between the atoms. Most metals' empty p shells aren't projected on, so their neighbours' counts and shares take in part of that weight.", "These states are calculated without spin–orbit coupling, which would split Sb 5p.", "The remaining notes are on the crystal's structure and ground state.", "In our tests on oxides, the gap in r²SCAN with a U missed measured ones by 0.5 eV on average, and was about as often too wide as too narrow.", "r²SCAN+U can choose the wrong magnetic order, or give one to a crystal that really has none."], "structure": {"cell": {"a": 5.09, "c": 8.726}, "sites": [["Fe", "2b", 0, 0, 0], ["Pd", "2c", "1/3", "2/3", 0.25], ["Sb", "2d", "2/3", "1/3", 0.25], ["O", "12i", 0.001, 0.3402, 0.6275]], "relaxed_in": "r²SCAN+U (U = 2.5 eV on Fe)", "starting_structure": "a calculated one from the Alexandria database"}, "values": {"filled_shells": {"Fe 3d": {"electrons_per_atom": 5.6, "centre_eV": -6.3, "lower_mark_eV": -7.5, "upper_mark_eV": -2.4}, "Pd 4d": {"electrons_per_atom": 7.8, "centre_eV": -3.94, "lower_mark_eV": -6.5, "upper_mark_eV": -0.9}, "Sb 5s": {"electrons_per_atom": 0.7, "centre_eV": -8.17, "lower_mark_eV": -8.9, "upper_mark_eV": -3.9}, "Sb 5p": {"electrons_per_atom": 1.0, "centre_eV": -5.17, "lower_mark_eV": -7.0, "upper_mark_eV": -2.4}, "O 2p": {"electrons_per_atom": 5.0, "centre_eV": -3.13, "lower_mark_eV": -6.5, "upper_mark_eV": -0.7}}, "shares_within_0.3_eV_of_the_valence_band_top_percent": {"O 2p": 77, "Pd 4d": 19, "Fe 3d": 2, "the rest": 1}, "shares_within_0.3_eV_of_the_conduction_band_bottom_percent": {"Fe 3d": 40, "O 2p": 28, "Pd 4d": 26, "Sb 5p": 1, "the rest": 6}, "shares_of_the_highest_filled_state_percent": {"O 2p": 79, "Pd 4d": 19, "Fe 3d": 1, "the rest": 1}, "shares_of_the_lowest_empty_state_percent": {"Fe 3d": 34, "Pd 4d": 29, "O 2p": 28, "Sb 5p": 1, "the rest": 7}}, "ground_state": {"method": "r²SCAN+U", "program": "our DFT code", "energy_above_hull_meV_per_atom": 60, "magnetic_order": "antiferromagnetic"}, "run_times": {"this_property": ["Our DFT code, r²SCAN+U single point with density of states (18 atoms, 108 k-points, 1,183-point k-mesh for the density of states, spin-polarised): 45 s on 16 vCPUs (AMD EPYC)."]}}